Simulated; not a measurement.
{"formula": "La3FeC4", "space_group": "C2/m", "property": "orbital make-up of the electronic states", "method": {"name": "r²SCAN, with Löwdin's projections of the states", "program": "our DFT code", "known_error": "In our tests on 61 crystals, our DFT code and VASP agreed within 0.05 eV on a centre and 1 point on a share nine times in ten, but another choice of orbitals often changes a share by 10 to 60% of itself, and typically moves a centre by 0.1 eV, or by 0.3 for an early metal's d and 0.7 for a metal's p."}, "notes": ["Our DFT code projects the states on free atoms' orbitals, made orthogonal by Löwdin's method, and our own script averages over energy, so counts and shares are approximate.", "A shell's centre is the mean energy of the middle 80% of its filled states, over all its element's atoms, and its marks are the means around their 10% and 90% points. Its count includes its share of the bonds, so a formally empty shell has one too.", "Energies are from the Fermi level, and states are counted down to −12 eV, or −17 for La 5d and C 2p. A shell may have gaps between its marks, so its centre is a mean and needn't be a level. Weight in a distant band can pull a mark far out, and the centre too.", "Densities of states are of both spins, and are converged to about 5%, except beside narrow peaks and in dips. Those at the Fermi level are averaged over about 0.1 eV, so beside a steep edge they take in its tail.", "The rest of the states lies in shells that aren't named, such as most elements' outer s, or in no orbital, as between the atoms. Most metals' empty p shells aren't projected on, so their neighbours' counts and shares take in part of that weight.", "The d shell of La is wide enough to take in part of the neighbours' states, so its weight in the filled states and at the Fermi level can be too high.", "The f shell of La is empty in the free atom, so its count is mixed in from other states, and its weight in the filled states and at the Fermi level depends much on the projection.", "The remaining notes are on the crystal's structure and ground state.", "r²SCAN puts the magnetic metals Cr, Fe and Co too low in energy beside many of their compounds, so one that has been made can seem unstable, most of all where that element is among its competing phases.", "r²SCAN can give a metal moments that are too large, or that the real one lacks, and can choose the wrong order."], "caution": "The crystal's structure or ground state is in some doubt; see the notes after the results.", "structure": {"cell": {"a": 16.43, "b": 3.782, "c": 4.512, "beta": 99.37}, "sites": [["La", "2a", 0, 0, 0], ["La", "4i", 0.1739, 0, 0.7123], ["Fe", "2d", 0, 0.5, 0.5], ["C", "4i", 0.3352, 0, 0.7759], ["C", "4i", 0.4047, 0, 0.6584]], "relaxed_in": "r²SCAN", "starting_structure": "a calculated one from the Alexandria database"}, "values": {"filled_shells": {"La 5d": {"electrons_per_atom": 2.0, "centre_eV": -2.55, "lower_mark_eV": -7.3, "upper_mark_eV": -0.4}, "La 4f": {"electrons_per_atom": 0.2, "centre_eV": -1.96, "lower_mark_eV": -5.4, "upper_mark_eV": -0.3}, "Fe 3d": {"electrons_per_atom": 6.8, "centre_eV": -1.87, "lower_mark_eV": -4.4, "upper_mark_eV": -0.7}, "C 2p": {"electrons_per_atom": 3.1, "centre_eV": -4.58, "lower_mark_eV": -9.7, "upper_mark_eV": -1.7}}, "states_at_the_fermi_level_per_eV_per_atom": 0.36, "mean_states_per_eV_per_atom_in_ranges_from_the_fermi_level": {"−1.5 to 0 eV": 0.54, "−0.3 to 0 eV": 0.37, "0 to 0.3 eV": 0.3, "0 to 1.5 eV": 0.54}, "shares_at_the_fermi_level_percent": {"La 5d": 54, "C 2p": 17, "Fe 3d": 16, "La 4f": 7, "the rest": 6}, "states_at_the_fermi_level_per_eV_per_atom_of_its_element": {"La 5d": 0.52, "La 4f": 0.068, "Fe 3d": 0.45, "C 2p": 0.12}}, "ground_state": {"method": "r²SCAN", "program": "our DFT code", "energy_above_hull_meV_per_atom": 38, "magnetic_order": "antiferromagnetic", "kind_of_order_is_decided_in_this_method": false}, "notes_on_the_results": {"notes": ["Within 1.5 eV of the Fermi level the density of states, per eV and atom and averaged over about 0.1 eV, is highest (0.90) at the upper end of that range. Within 1.5 eV of the Fermi level it is lowest (0.29) at +0.15 eV.", "The remaining notes are on the crystal's structure and ground state.", "The magnetic order is undecided, since the lowest states are too close to rank with confidence."]}, "run_times": {"this_property": ["Our DFT code, r²SCAN single point with density of states (16 atoms, 400 k-points, 2,592-point k-mesh for the density of states, spin-polarised): 4.2 min on 16 vCPUs (Intel Xeon)."]}}